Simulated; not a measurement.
{"formula": "GeSi2O6", "space_group": "C2/c", "property": "point defect", "of": {"defect": "Al on Ge's site"}, "method": {"name": "r²SCAN supercell at one k-point, searched from several starting structures in PBEsol, relaxed in VASP, given its energies by single points in our DFT code, corrected for its size, and set against HSE06's band edges", "program": "VASP 6.6.1 for the supercells' structures, with our DFT code for their energies, our DFT code for the band edges and the permittivity, and pydefect 0.10.1 for the correction", "known_error": "Twenty-four acceptors' levels were 0.26 eV from measured ones on average, and mostly too deep, and localised holes were up to 0.8 eV too deep; formation energies were 0.5 eV off for Schottky and Frenkel pairs, nearly all in halides, and a like calculation of neutral oxygen vacancies was 0.8 eV off. All those tests but the oxygen vacancies' had VASP's energies for the supercells, and not our DFT code's. The cells weren't relaxed again in our DFT code, which would usually change the energies only slightly. A capture's relaxation and emission peak are more sensitive to that."}, "notes": ["Charges from +1 to −1 were calculated, in a supercell of 72 atoms whose images lie 10.5 Å apart. There, at one mean-value k-point, away from Γ, VASP relaxed eight defect structures with PBEsol, and then, with r²SCAN, the best at each charge that the defect held. A relaxation stops, often at its first step in the second functional, once it is predicted to gain under 4 meV more in the first or 8 meV in the second, and that gain is counted. One that runs out of steps may have up to 50 meV left. The size correction (after Kumagai and Oba) uses a static permittivity of 3.7 to 5.1 by axis.", "The remaining notes are on the crystal's structure and ground state.", "The gap in r²SCAN is typically 20 to 30% too narrow, by our tests."], "caution": "Some of these results are doubtful; see the notes after them.", "values": {"host_band_gap_eV": 6.63, "stable_charges": [0, -1], "further_charges_may_be_stable": true, "transition_levels": [{"charges": "0/-1", "above_valence_band_eV": 2.47, "below_conduction_band_eV": 4.16, "kind": "hole localised at the defect"}], "formation_energy_with_fermi_level_at_valence_band_top_eV": {"0": 1.53, "-1": 4.0}, "formation_energy_with_fermi_level_in_mid_gap_eV": 0.68, "growth_for_these_energies": {"favours_the_defect": "most", "chemical_potentials_from_elements_at_0_K_eV": {"Al": -6.67, "Ge": -3.25}, "in_equilibrium_with": ["the phases into which the crystal would decompose, in its place", "O₂ gas at 1000 K and 1 bar", "solid GeO₂ from the Materials Project", "solid Al₂GeO₅ (structure by analogy)"]}, "unpaired_electrons": {"0": 1, "-1": 0}, "capture_of_a_carrier": {"charge_before": 0, "captures": "electron", "zero_phonon_line_eV": 4.16, "relaxation_energy_eV": 1.5, "mean_phonon_energy_meV": 84, "huang_rhys_factor": 17.9, "classical_barrier_to_nonradiative_capture_eV": 1.18, "emission_peak_if_radiative_eV": 2.66, "emission_width_at_300_K_eV": 0.87}}, "structure": {"cell": {"a": 10.458, "b": 10.718, "c": 5.202, "beta": 120.38}, "sites": [["Ge", "4e", 0, 0.2088, 0.25], ["Si", "8f", 0.2117, 0.4201, 0.2928], ["O", "8f", 0.1145, 0.1161, 0.5543], ["O", "8f", 0.1092, 0.297, 0.1539], ["O", "8f", 0.1745, 0.4807, 0.5319]], "relaxed_in": "r²SCAN", "starting_structure": "a calculated one from the Alexandria database"}, "ground_state": {"method": "r²SCAN", "program": "our DFT code", "energy_above_hull_meV_per_atom": 42, "magnetic_order": "none"}, "notes_on_the_results": {"notes": ["Aligned by the mean electrostatic potential, HSE06's valence-band top lies 0.87 eV below r²SCAN's, and its conduction-band bottom 0.35 eV above r²SCAN's, whose gap is 5.41 eV with the supercell's settings. Unless it is said below, a deep level stays put while those edges move, so its depth changes by that edge's shift.", "The formation energies and levels are from single points in our DFT code with r²SCAN, at the same k-point, on the structures that VASP relaxed: the perfect cell's and the defect's at charges of +1, 0 and −1, and also as the trapped hole distorts it. The elements' energies are our DFT code's too, as the chemical potentials are. The structures, the spins, the orbitals that decide which states count and the relaxation that follows a capture are VASP's. So are r²SCAN's own gap and band edges above, and the energy by which the perfect crystal traps a carrier, which therefore compares only roughly with the energies here.", "At the level (0/−1) the hole is localised on a single O (one with 1 Al and 1 Si neighbours). Its energy is taken from the orbital that it empties, in the distorted cell with that orbital filled, since r²SCAN would spread it out, and moves with the valence-band top from r²SCAN to HSE06. It isn't known whether the defect can turn positive, since no starting structure put a second hole into the first one's distortion.", "At a charge of −1, it has 4 O at 1.74 Å, where Ge had 4 O at 1.74 Å. At a charge of 0 the defect has the localised hole. 66% of its orbital is on one O, with 25% on another O nearby. The first O's bond to Si, of 1.58 Å, lengthens by 0.09 Å, and its bond to Al, of 1.74 Å, lengthens by 0.07 Å. Farther out, one O at 2.79 Å moves most, by 0.40 Å inwards.", "These energies put the crystal 42 meV per atom above its competing phases of other formulas, so it is taken as level with them, which narrows the chemical potentials' range or fixes them.", "At a charge of 0 the defect can capture an electron from the conduction-band bottom, which frees 4.16 eV. The atoms then move, by 3.2 amu^½ Å in mass-weighted distance, and give 1.50 eV to phonons, so the emission peaks at 2.66 eV. Of that relaxation, 0.36 eV is the correction for the cell's size, mostly for the ions' polarisation beyond it. The motion and its forces are only those within the cell. By the forces that set off that motion, the phonons' mean energy is 84 meV, and so the Huang–Rhys factor is 18. That makes the band 0.84 eV wide at half its height in the cold, and 0.87 eV at 300 K. The two states' parabolas cross 1.2 eV up, which is the classical barrier to capture without light. Any error in HSE06's gap passes into these energies. Stiff modes rule the phonons' mean energy, so the Huang–Rhys factor is a lower bound. The electron is taken from its band's edge, though by this method it first traps itself in this crystal, by 0.81 eV, which would lower the zero-phonon line by as much. In our tests in GaN, this method's emission peaks were 0.15 to 0.9 eV too low.", "At a charge of +1 at least one starting structure didn't settle, or rearranged the whole cell, and is left out.", "These further numbers aren't settled. A state at a charge of +1 isn't counted, since this method can't put a further, loosely held hole on the same footing as the trapped first one. If it is counted, then by r²SCAN's own states, at +1, 0 and −1, without the trapped one, (+1/0) lies 0.69 eV above the valence-band top.", "By this method a hole also traps itself in the perfect crystal, by 0.71 eV, so no more than the rest of its depth binds it to the defect.", "O₂ is taken as no richer than at 1000 K and 1 bar, and all else is at 0 K. With the Fermi level less than 2.63 eV below the conduction-band bottom its energy is below zero, so it would form until it had pushed the Fermi level back.", "Only the nearest neighbours are listed, so longer bonds may be left out. HSE06 often makes so wide a gap too narrow, by a few tenths of an eV or, in the widest, by over 2 eV, so levels may lie further from one edge or both than is given, and one just inside the true gap may be missed. The edges' error also passes into the formation energies of charged states, and of those with a shallow or localised carrier.", "The remaining notes are on the crystal's structure and ground state.", "The crystal's relaxation moved far from the starting structure."]}, "run_times": {"this_property": ["Our DFT code, r²SCAN single point, 6 runs: from 8 s (18 atoms, 45 k-points) to 64 s (72 atoms, 1 k-point, spin-polarised) on 4 vCPUs (Intel Xeon), summing to 4.0 min.", "Our DFT code, HSE06 single point (18 atoms, 24 k-points): 36 s on 16 vCPUs (AMD EPYC).", "Our DFT code, r²SCAN single point with band energies (18 atoms, 90 k-points, bands at 4 k-points): 16 s on 4 vCPUs (AMD EPYC).", "Our DFT code, r²SCAN DFPT Γ-point phonons, permittivity and Born charges with their ground state (18 atoms, 45 k-points, further k-points of its own for the field's response): 29 s on 16 vCPUs (AMD EPYC).", "pydefect, finite-size charge corrections, 17 runs: 2 to 3 s each on 4 vCPUs, summing to 37 s.", "Our DFT code, r²SCAN single point with band energies (18 atoms, 90 k-points, bands at 14 k-points): 19 s on 4 vCPUs (Intel Xeon).", "Its runs, timed or not, include those on the perfect crystal, and any on an element, but not those behind its hull of competing phases."]}}